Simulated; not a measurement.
{"formula": "C30H24Cl2N8O2", "space_group": "P-1", "property": "electric field gradients and quadrupole couplings", "method": {"name": "r²SCAN+rVV10", "program": "dft", "known_error": "In our tests on 74 crystals, 83 quadrupole couplings of various elements lay typically 10% from the measured ones, and within 25% four times in five, though small ones can be far off."}, "notes": ["The gradients are for atoms at rest. Vzz is the tensor's principal value of largest size. A coupling is the size of eQVzz/h, for the isotope's tabulated quadrupole moment Q (Stone, IAEA, INDC(NDS)-0833, 2021). A site's number counts its element's sites in the structure's order.", "Our tests had no ²H, and no ¹⁴N in a molecule. Where water or a CH₃, NH₃ or NH₄ group turns, a measured coupling is an average, and can be far smaller.", "The remaining notes are on the crystal's structure and ground state.", "In a crystal of molecules, the gap in r²SCAN+rVV10 was typically 35 to 45% narrower than by G₀W₀ in our tests."], "caution": "Some of these results are doubtful; see the notes after them.", "values": {"sites": {"C1": {"Vzz_1e21_V_per_m2": 2.27, "asymmetry": 0.78}, "C2": {"Vzz_1e21_V_per_m2": -3.57, "asymmetry": 0.08}, "C3": {"Vzz_1e21_V_per_m2": -2.1, "asymmetry": 0.18}, "C4": {"Vzz_1e21_V_per_m2": -3.63, "asymmetry": 0.66}, "C5": {"Vzz_1e21_V_per_m2": -1.92, "asymmetry": 0.08}, "C6": {"Vzz_1e21_V_per_m2": -1.47, "asymmetry": 0.85}, "C7": {"Vzz_1e21_V_per_m2": -2.16, "asymmetry": 0.72}, "C8": {"Vzz_1e21_V_per_m2": 2.49, "asymmetry": 0.28}, "C9": {"Vzz_1e21_V_per_m2": 2.27, "asymmetry": 0.25}, "C10": {"Vzz_1e21_V_per_m2": 2.74, "asymmetry": 0.14}, "C11": {"Vzz_1e21_V_per_m2": 2.97, "asymmetry": 0.12}, "C12": {"Vzz_1e21_V_per_m2": 3.02, "asymmetry": 0.07}, "C13": {"Vzz_1e21_V_per_m2": 3.57, "asymmetry": 0.42}, "C14": {"Vzz_1e21_V_per_m2": 2.87, "asymmetry": 0.19}, "C15": {"Vzz_1e21_V_per_m2": 2.64, "asymmetry": 0.44}, "H1": {"Vzz_1e21_V_per_m2": 2.75, "asymmetry": 0.11, "isotope": "2H", "quadrupole_coupling_size_MHz": 0.19, "highest_NQR_line_MHz": 0.148}, "H2": {"Vzz_1e21_V_per_m2": 2.96, "asymmetry": 0.09, "isotope": "2H", "quadrupole_coupling_size_MHz": 0.204, "highest_NQR_line_MHz": 0.158}, "H3": {"Vzz_1e21_V_per_m2": 2.88, "asymmetry": 0.08, "isotope": "2H", "quadrupole_coupling_size_MHz": 0.199, "highest_NQR_line_MHz": 0.153}, "H4": {"Vzz_1e21_V_per_m2": 2.84, "asymmetry": 0.08, "isotope": "2H", "quadrupole_coupling_size_MHz": 0.196, "highest_NQR_line_MHz": 0.151}, "H5": {"Vzz_1e21_V_per_m2": 3.0, "asymmetry": 0.11, "isotope": "2H", "quadrupole_coupling_size_MHz": 0.207, "highest_NQR_line_MHz": 0.161}, "H6": {"Vzz_1e21_V_per_m2": 2.63, "asymmetry": 0.06, "isotope": "2H", "quadrupole_coupling_size_MHz": 0.182, "highest_NQR_line_MHz": 0.139}, "H7": {"Vzz_1e21_V_per_m2": 2.83, "asymmetry": 0.09, "isotope": "2H", "quadrupole_coupling_size_MHz": 0.196, "highest_NQR_line_MHz": 0.151}, "H8": {"Vzz_1e21_V_per_m2": 2.82, "asymmetry": 0.06, "isotope": "2H", "quadrupole_coupling_size_MHz": 0.195, "highest_NQR_line_MHz": 0.149}, "H9": {"Vzz_1e21_V_per_m2": 2.83, "asymmetry": 0.05, "isotope": "2H", "quadrupole_coupling_size_MHz": 0.196, "highest_NQR_line_MHz": 0.149}, "H10": {"Vzz_1e21_V_per_m2": 2.9, "asymmetry": 0.06, "isotope": "2H", "quadrupole_coupling_size_MHz": 0.2, "highest_NQR_line_MHz": 0.153}, "H11": {"Vzz_1e21_V_per_m2": 2.7, "asymmetry": 0.04, "isotope": "2H", "quadrupole_coupling_size_MHz": 0.186, "highest_NQR_line_MHz": 0.142}, "H12": {"Vzz_1e21_V_per_m2": 1.41, "asymmetry": 0.38, "isotope": "2H", "quadrupole_coupling_size_MHz": 0.098, "highest_NQR_line_MHz": 0.082}, "O": {"Vzz_1e21_V_per_m2": 19.6, "asymmetry": 0.23, "isotope": "17O", "quadrupole_coupling_size_MHz": 12.2, "highest_NQR_line_MHz": 3.61}, "N1": {"Vzz_1e21_V_per_m2": -4.72, "asymmetry": 0.17, "isotope": "14N", "quadrupole_coupling_size_MHz": 2.33, "highest_NQR_line_MHz": 1.85}, "N2": {"Vzz_1e21_V_per_m2": -8.22, "asymmetry": 0.06, "isotope": "14N", "quadrupole_coupling_size_MHz": 4.06, "highest_NQR_line_MHz": 3.1}, "N3": {"Vzz_1e21_V_per_m2": -6.05, "asymmetry": 0.32, "isotope": "14N", "quadrupole_coupling_size_MHz": 2.99, "highest_NQR_line_MHz": 2.48}, "N4": {"Vzz_1e21_V_per_m2": -11.7, "asymmetry": 0.24, "isotope": "14N", "quadrupole_coupling_size_MHz": 5.78, "highest_NQR_line_MHz": 4.69}, "Cl": {"Vzz_1e21_V_per_m2": 34.7, "asymmetry": 0.11, "Vzz_axis": "towards a neighbouring C", "isotope": "35Cl", "quadrupole_coupling_size_MHz": 68.5, "highest_NQR_line_MHz": 34.3}}}, "structure": {"cell": {"a": 5.81, "b": 7.243, "c": 16.604, "alpha": 86.05, "beta": 89.55, "gamma": 73.82}, "sites": [["C", "2i", 0.033, 0.0918, 0.155], ["C", "2i", 0.0375, 0.5956, 0.7805], ["C", "2i", 0.081, 0.0772, 0.6717], ["C", "2i", 0.093, 0.7913, 0.0946], ["C", "2i", 0.0815, 0.8395, 0.5999], ["C", "2i", 0.1183, 0.2189, 0.2049], ["C", "2i", 0.1433, 0.0362, 0.4067], ["C", "2i", 0.1412, 0.1544, 0.9352], ["C", "2i", 0.1829, 0.9096, 0.1396], ["C", "2i", 0.2011, 0.8503, 0.8755], ["C", "2i", 0.2866, 0.9734, 0.9198], ["C", "2i", 0.3176, 0.466, 0.4548], ["C", "2i", 0.3453, 0.7206, 0.3475], ["C", "2i", 0.3872, 0.3633, 0.5286], ["C", "2i", 0.4296, 0.6037, 0.4256], ["H", "2i", 0.1298, 0.1713, 0.712], ["H", "2i", 0.1529, 0.7043, 0.573], ["H", "2i", 0.2054, 0.2531, 0.969], ["H", "2i", 0.1767, 0.4389, 0.419], ["H", "2i", 0.303, 0.0409, 0.438], ["H", "2i", 0.288, 0.6342, 0.3047], ["H", "2i", 0.3176, 0.7102, 0.8632], ["H", "2i", 0.2978, 0.2573, 0.5514], ["H", "2i", 0.3653, 0.8624, 0.1627], ["H", "2i", 0.4701, 0.9277, 0.942], ["H", "2i", 0.4871, 0.7741, 0.3198], ["H", "2i", 0.4536, 0.7898, 0.6888], ["O", "2i", 0.3859, 0.2897, 0.2826], ["N", "2i", 0.1406, 0.8862, 0.3608], ["N", "2i", 0.1641, 0.4474, 0.7666], ["N", "2i", 0.2203, 0.9116, 0.6488], ["N", "2i", 0.329, 0.1599, 0.2388], ["Cl", "2i", 0.2808, 0.5679, 0.0735]], "relaxed_in": "r²SCAN+rVV10", "starting_structure": "a measured one from the Crystallography Open Database"}, "ground_state": {"method": "r²SCAN+rVV10", "program": "dft", "energy_above_hull_meV_per_atom": 328, "magnetic_order": "none"}, "notes_on_the_results": {"notes": ["By Löwdin's projections, Cl's p orbital along the axis of Vzz holds 1.28 electrons, and the two across it 1.94 each on average. These counts move charge from anions to cations, so they compare only between sites with like neighbours, and to about 0.03 electron. In our tests such counts followed large changes of a gradient, but not always those of about 10%.", "Where the asymmetry is near 1, Vzz's sign and axis say little."]}, "run_times": {"this_property": ["r²SCAN+rVV10 single point with electric field gradients (66 atoms, 60 k-points): 40 s on 16 vCPUs (Intel Xeon).", "r²SCAN+rVV10 single point (66 atoms, 60 k-points): 84 s on 16 vCPUs (Intel Xeon).", "Together these used 33 vCPU-minutes."]}}